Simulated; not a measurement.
{"formula": "KS2AtO8", "space_group": "C2/m", "property": "refractive index and optical absorption", "method": {"name": "r²SCAN by independent particles, moved to HSE06's gap, without excitons, local fields, phonons or spin–orbit coupling", "program": "dft", "known_error": "In our tests on 54 crystals with direct gaps over 1.2 eV, it missed the refractive index measured below the gap by 3% on average, while Abbe numbers were about a quarter too high, and absorption near the edge was often only half the measured."}, "notes": ["Local fields, which are strong in a molecule or a molecular ion, would lower the index most along its bonds, and can halve the birefringence. If p, d or f levels of At form a band edge, spin–orbit coupling mixes them, which can brighten a weak or forbidden transition, though not one that parity forbids, and can shrink the spread between polarisations.", "The onsets share the error of HSE06's gap. In our tests on 150 semiconductors to which it gave 1 to 4 eV, HSE06 missed the measured gap by 0.3 eV on average, and was up to about 1 eV too narrow in ionic ones.", "Coordinates of k are in the reciprocal axes of the conventional cell.", "The remaining notes are on the crystal's structure and ground state.", "Nearly all the compounds of At from which the hull is built are copies of like elements' compounds, so a missing competing phase is likelier than usual.", "Spin–orbit coupling, left out unless a result names it, is strong in At. In our r²SCAN tests it raised four astatides' formation energies by 0.2 eV per At atom, lowered KAtF₄'s by as much, and narrowed the astatides' gaps by up to 0.9 eV.", "The gap in r²SCAN is typically 20 to 30% too narrow, by our tests."], "caution": "Some of these results are doubtful; see the notes after them.", "values": {"refractive_index_at_long_wavelengths": 1.74, "electronic_permittivity": 3.02, "refractive_index_at_589_nm": 1.78, "refractive_index_at_589_nm_by_polarisation": {"nearly perpendicular to the bc plane": 1.56, "along b": 1.85, "at 6° from c": 1.9}, "birefringence_at_long_wavelengths": 0.293, "birefringence_at_589_nm": 0.332, "abbe_number": 25, "onset_of_direct_absorption_at_1_per_μm_eV": 4.48, "onset_above_band_gap_eV": 0.57, "onset_of_direct_absorption_at_10_per_μm_eV": 4.61, "direct_absorption_at_589_nm_per_μm": 0, "efficiency_of_an_ideal_solar_cell_0.5_μm_thick_by_direct_absorption_percent": 0.0}, "structure": {"cell": {"a": 10.558, "b": 5.284, "c": 8.453, "beta": 122.3}, "sites": [["K", "2a", 0, 0, 0], ["S", "4i", 0.4028, 0, 0.2159], ["At", "2c", 0, 0, 0.5], ["O", "4i", 0.2933, 0, 0.2682], ["O", "4i", 0.3502, 0, 0.0195], ["O", "8j", 0.0088, 0.2722, 0.3063]], "relaxed_in": "r²SCAN", "starting_structure": "a guess, made by putting other elements into another crystal's structure, with its cell estimated from like compounds, by learned potentials and a fit to DFT's volumes"}, "ground_state": {"method": "r²SCAN", "program": "dft", "energy_above_hull_meV_per_atom": 0, "magnetic_order": "none"}, "notes_on_the_results": {"notes": ["Every transition is moved up by 0.93 eV, which makes the least direct gap 3.92 eV, as in HSE06. That is also its band gap, to within 0.02 eV.", "The transition across r²SCAN's least direct gap, at a point near k = (0, 0.5, 0), is weak: its Kane energy 2|p|²/m is 0.03 eV, as a mean over polarisations. The first transition at that point whose mean Kane energy is 1 eV or more lies 0.76 eV higher.", "Direct absorption that is under 1 per μm, but can still matter in a thick piece, begins at the least direct gap of 3.92 eV.", "Some polarisation reaches 1 per μm at 3.92 eV, but from 4.05 to 4.41 eV none does, and only at 5.20 eV do they all. The first polarisation lies at 46° from c and the last nearly perpendicular to the bc plane, 54° apart. In between, the strongest absorption falls back to 0.67 per μm, at 4.21 eV.", "Up to 11 eV, the mean ε₂, smoothed by 0.1 eV, has peaks of 3.2 at 4.8 eV, 2.7 at 6.7 eV and 1.9 at 7.9 eV.", "Spin–orbit coupling, which is left out, widens the least direct gap by 0.28 eV, and may move the onsets by as much.", "A weaker band lies below the main absorption, and the onset at 1 per μm may be either's."]}, "run_times": {"this_property": ["HSE06 single point with band energies (12 atoms, 60 k-points, bands at 8 k-points): 44 s on 16 vCPUs (Intel Xeon).", "r²SCAN single point with independent-particle optics, 2 runs (12 atoms, 100 k-points): 25 s (1 k-point for the optics, 21 empty bands) and 13 min (41 empty bands, k·p interpolation between the k-points) on 4 vCPUs (Intel Xeon).", "Together these used 67 vCPU-minutes."]}}